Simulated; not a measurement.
{"formula": "SrCo2Al9", "space_group": "P6/mmm", "property": "surface energy and work function", "of": {"face": "(1 0 -1 0)", "termination": "half a plane of SrAl, with 2 Al at 1.46 Å beneath it as cut"}, "method": {"name": "r²SCAN on a slab", "program": "dft", "known_error": "In our r²SCAN tests, work functions were 0.2 eV too low on average and up to 0.7 (37 faces of 16 crystals), and five elements' mean surface energies within 21% of measurement; compounds' are untested."}, "notes": ["The slab has no spin, so any moment that Co would take up at the face is left out.", "The surface stress is rough: in our test on one face of a metal, it went from 0.8 to 1.9 N/m with the mesh and the thickness.", "The cut leaves half of one plane on each side, and a face that ends in a whole plane can have very different values.", "The cut breaks 19.6 Al–Al (2.81 to 2.93 Å), 19.6 Sr–Al (3.52 Å) and 3.3 Co–Al (2.27 Å) bonds per nm², for the two new faces together.", "The slab is bare and stoichiometric. A learned potential (PET-OMat) chose its cut and starting positions, from which r²SCAN relaxed it. A reconstruction may have been missed, and no other thickness was tried."], "structure": {"cell": {"a": 7.85, "c": 3.899}, "sites": [["Sr", "1a", 0, 0, 0], ["Co", "2c", "1/3", "2/3", 0], ["Al", "3f", 0.5, 0, 0], ["Al", "6m", 0.2152, 0.4304, 0.5]], "relaxed_in": "r²SCAN", "starting_structure": "a calculated one from the Materials Project", "slab": {"atoms": 48, "thickness_A": 13.6, "surface_cell": {"a": 3.9, "b": 15.7, "gamma": 90.0}}}, "values": {"surface_energy_J_per_m2": 1.47, "work_function_eV": 3.58, "tensile_surface_stress_averaged_over_directions_N_per_m": 0.3, "outer_atoms_move_out_from_slab_middle_A": {"Sr": -0.46, "Al": 0.11}}, "ground_state": {"method": "r²SCAN", "program": "dft", "energy_above_hull_meV_per_atom": 0, "magnetic_order": "none"}, "notes_on_the_results": {"notes": ["Another cut of this face gives 1.39 J/m², as the mean of its two sides."]}, "run_times": {"this_property": ["The learned potential PET-OMat, first guess at the structure, which DFT may not use (12 atoms): 5 s on 4 vCPUs (AMD EPYC).", "The learned potential PET-OMat, screening and relaxations of candidate slabs, 3 runs (at most 112 atoms): from 36 s (1 face) to 2.3 min (9 faces) on 16 vCPUs, summing to 3.6 min.", "r²SCAN relaxation in a fixed cell (24 atoms, 50 k-points, cell with vacuum, 5 steps): 89 s on 4 vCPUs (Intel Xeon 6975P-C).", "r²SCAN relaxation in a fixed cell, 4 runs (cell with vacuum, 5 steps): from 14 s (36 atoms, 25 k-points) to 1.7 min (48 atoms, 30 k-points) on 16 vCPUs, summing to 3.5 min.", "r²SCAN single point, 6 runs: from 11 s (12 atoms, 833 k-points) to 7.3 min (48 atoms, 56 k-points, cell with vacuum) on 4 vCPUs, summing to 12 min.", "r²SCAN single point, 3 runs (36 atoms, cell with vacuum): from 26 s (49 k-points) to 92 s (56 k-points) on 16 vCPUs (Intel Xeon), summing to 2.8 min.", "Together these used 3.6 vCPU-hours.", "These runs were for 5 cuts of its faces together."]}}